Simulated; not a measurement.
{"formula": "Na4AgF5", "space_group": "Immm", "property": "point defect", "of": {"defect": "Mn on Na's site", "site": ["Na", "4i", 0, 0, 0.2043]}, "method": {"name": "r²SCAN supercell at one k-point, searched from several starting structures in PBEsol, corrected for its size, and set against HSE06's band edges", "program": "VASP 6.6.1, with our DFT code for the band edges and the permittivity, and pydefect 0.10.1 for the correction", "known_error": "Twenty-nine levels of Ti to Cu, nearly all in tetrahedral semiconductors, were 0.2 eV from measured ones on average, but both in gaps of over 3.5 eV were 0.8 too high; formation energies were 0.5 eV off for Schottky and Frenkel pairs, nearly all in halides, and a like calculation of neutral oxygen vacancies was 0.8 eV off."}, "notes": ["Only the nearest neighbours are listed, so longer bonds may be left out.", "The remaining notes are on the crystal's structure and ground state.", "r²SCAN puts Cu's and Ag's filled d levels too high, so such a compound's gap is typically 1 to 2 eV too narrow, and can close."], "caution": "Some of these results are doubtful; see the notes after them.", "values": {"stable_charges": null, "transition_levels": null, "formation_energy_with_fermi_level_at_valence_band_top_eV": null, "formation_energy_with_fermi_level_in_mid_gap_eV": null}, "structure": {"cell": {"a": 3.266, "b": 4.675, "c": 16.746}, "sites": [["Na", "4i", 0, 0, 0.2043], ["Na", "4i", 0, 0, 0.3977], ["Ag", "2a", 0, 0, 0], ["F", "2d", 0.5, 0, 0.5], ["F", "4j", 0.5, 0, 0.1116], ["F", "4j", 0.5, 0, 0.3012]], "relaxed_in": "r²SCAN", "starting_structure": "a calculated one, made by putting other elements into a structure from the Materials Project or the Crystallography Open Database and relaxing it with the learned potential PET-OMat"}, "ground_state": {"method": "r²SCAN", "program": "our DFT code", "energy_above_hull_meV_per_atom": 15, "magnetic_order": "none"}, "notes_on_the_results": {"notes": ["Charges from +4 to 0 were calculated, in a supercell of 60 atoms whose images lie 9.8 Å apart. There, at one mean-value k-point, away from Γ, VASP relaxed 30 defect structures with PBEsol, and then, with r²SCAN, the best at each charge that the defect held. A relaxation stops, often at its first step in the second functional, once it is predicted to gain under 4 meV more in the first or 8 meV in the second, and that gain is counted. One that runs out of steps may have up to 50 meV left. The size correction (after Kumagai and Oba) uses a static permittivity of 5.4 to 6.7 by axis. Of two sites it is on the one that is lowest at a charge of +4, by 0.84 eV in PBEsol. Its other charges were started only there, and on another site its levels may differ.", "The band edges are HSE06's, by our DFT code, 3.7 eV apart. Aligned by the mean electrostatic potential, HSE06's valence-band top lies 1.03 eV below r²SCAN's, and its conduction-band bottom 0.46 eV above r²SCAN's, whose gap is 2.19 eV with the supercell's settings. Unless it is said below, a deep level stays put while those edges move, so its depth changes by that edge's shift.", "The defect's levels aren't settled, since at a charge of 0 a run didn't finish or didn't settle.", "The study goes on without counting those runs of the defect, so none of the numbers below is settled. That leaves no calculated state at a charge of 0, though one there may be stable. It may lie far lower, so any formation energy below may be far too high, and any charge beyond those that were calculated is a guess. As the Fermi level rises through the gap, the defect's charge goes from +2 to +1, then 0. (+2/+1) lies 0.15 eV above the valence-band top and 3.53 eV below the conduction-band bottom. (+1/0) isn't settled: at a charge of 0, a state that holds its electron may be missing. It isn't known whether the defect can turn negative.", "At a charge of +2, with four unpaired electrons and 94% of the atoms' spin on one Mn, it has 6 F at 1.88 to 2.14 Å, where Na had 6 F at 2.25 to 2.34 Å. At a charge of +1, with five unpaired electrons and 96% of the atoms' spin on one Mn, it has 6 F at 2.10 to 2.17 Å, where Na had 6 F at 2.25 to 2.34 Å.", "Formation energy, not settled: 3.47 eV with the Fermi level in mid-gap (1.48 eV at the valence-band top and 5.06 eV or less at the conduction-band bottom), under the conditions of growth that favour the defect most, with chemical potentials, counted from the elements at 0 K, of −6.76 eV for Mn and −3.97 eV for Na, in equilibrium with solid NaF from the Materials Project, solid NaAgF₂ (structure by analogy), solid NaAg₄F₄ from our own calculations and solid Na₂MnF₆ from OQMD. These energies put the crystal 15 meV per atom above its competing phases of other formulas, which is within the functional's error, so it is taken as level with them, which narrows the chemical potentials' range or fixes them.", "Where Mn has a partly filled d or f shell, its levels are less sure, since r²SCAN misplaces such a shell. That near the valence-band top, and at so high a charge, (+2/+1) may not lie in the gap at all, given the error of the correction for the cell's size."]}, "run_times": {"this_property": ["Our DFT code, r²SCAN single point (10 atoms, 80 k-points): 6 s on 4 vCPUs (Intel Xeon).", "Our DFT code, HSE06 single point with band energies (10 atoms, 100 k-points, bands at 1 k-point): 17 s on 16 vCPUs (AMD EPYC).", "Our DFT code, r²SCAN single point with band energies (10 atoms, 200 k-points, bands at 4 k-points): 12 s on 4 vCPUs (Intel Xeon).", "Our DFT code, r²SCAN DFPT Γ-point phonons, permittivity and Born charges with their ground state (10 atoms, 80 k-points, further k-points of its own for the field's response): 33 s on 16 vCPUs (Intel Xeon).", "pydefect, finite-size charge corrections, 27 runs: 1 to 4 s each on 4 vCPUs (AMD EPYC), summing to 69 s.", "Its runs, timed or not, include those on the perfect crystal, and any on an element, but not those behind its hull of competing phases."]}}